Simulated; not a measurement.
{"formula": "Ta4Pt5Sn5", "space_group": "I-4", "property": "refractive index and optical absorption", "method": {"name": "r²SCAN by independent particles, moved to HSE06's gap, without excitons, local fields, phonons or spin–orbit coupling", "program": "dft", "known_error": "In our tests on 54 crystals with direct gaps over 1.2 eV, it missed the refractive index measured below the gap by 3% on average, while Abbe numbers were about a quarter too high, and absorption near the edge was often only half the measured."}, "notes": ["If p, d or f levels of Pt form a band edge, spin–orbit coupling mixes them, which can brighten a weak or forbidden transition, though not one that parity forbids.", "The onsets share the error of HSE06's gap. In our tests on nine compounds of Pd, Pt or Ir without moments, none an oxide, fluoride or chloride, HSE06 missed the measured gap by 0.3 eV on average, either way.", "Coordinates of k are in the reciprocal axes of the conventional cell.", "The remaining notes are on the crystal's structure and ground state.", "In an intermetallic compound, boride, carbide or silicide of a transition metal, the gap in r²SCAN can be too wide as well as too narrow."], "caution": "Some of these results are doubtful; see the notes after them.", "structure": {"cell": {"a": 9.814, "c": 6.241}, "sites": [["Ta", "8g", 0.0986, 0.1989, 0.2531], ["Pt", "2a", 0, 0, 0], ["Pt", "8g", 0.1087, 0.7154, 0.4742], ["Sn", "2c", 0, 0.5, 0.25], ["Sn", "8g", 0.0867, 0.2209, 0.7592]], "relaxed_in": "r²SCAN", "starting_structure": "a calculated one from the Open Quantum Materials Database"}, "values": {"refractive_index_at_long_wavelengths": 4.07, "electronic_permittivity": 16.5, "refractive_index_at_589_nm": 6.14, "refractive_index_at_589_nm_by_polarisation": {"across c": 6.3, "along c": 5.8}, "birefringence_at_long_wavelengths": 0.007, "birefringence_at_589_nm": 0.5, "abbe_number": null, "onset_of_direct_absorption_at_1_per_μm_eV": 1.92, "onset_above_band_gap_eV": 0.47, "onset_of_direct_absorption_at_10_per_μm_eV": 2.04, "direct_absorption_at_589_nm_per_μm": 16, "efficiency_of_an_ideal_solar_cell_0.5_μm_thick_by_direct_absorption_percent": 17.1}, "ground_state": {"method": "r²SCAN", "program": "dft", "energy_above_hull_meV_per_atom": 0, "magnetic_order": "none"}, "notes_on_the_results": {"notes": ["Every transition is moved up by 0.34 eV, which makes the least direct gap 1.91 eV, as in HSE06. The band gap in HSE06 is 1.45 eV, and without phonons nothing is absorbed between the two.", "The transition across r²SCAN's least direct gap, at the zone-boundary point k = (0.5, 0, 0.5), is weak: its Kane energy 2|p|²/m is 0.07 eV, as a mean over polarisations (0.08 across c and 0.04 along c). The first transition at that point whose mean Kane energy is 1 eV or more lies 0.41 eV higher.", "The polarisations' onsets lie close together: their spread, from where one reaches 1 per μm to where all do, is 0.01 eV.", "Up to 9 eV, the mean ε₂, smoothed by 0.1 eV, has a peak of 29 at 2.8 eV.", "Light of 589 nm lies above the direct gap, so the index there is the real part of a complex one, which we haven't tested and which can change fast with the wavelength. The mean index rises by 0.0261 from 656 to 486 nm, for an Abbe number of 197.4, which doesn't count, since the crystal absorbs at or near those wavelengths.", "Sunlight (AM1.5G) offers 30.9 mA/cm² above the band gap of 1.45 eV, of which a film 500 nm thick on a mirror, with no reflection at its front, absorbs 16.4 by direct transitions. With only the radiative loss of a perfect absorber with that gap, a film's efficiency would be 17.1%. With so indirect a gap a real film also absorbs with a phonon's help, as silicon does, and could be far more efficient.", "Spin–orbit coupling, which is left out, narrows the least direct gap by 0.07 eV, and may move the onsets by as much."]}, "run_times": {"this_property": ["HSE06 single point with band energies (14 atoms, 45 k-points, bands at 5 k-points): 73 s on 16 vCPUs (Intel Xeon).", "r²SCAN single point with independent-particle optics (14 atoms, 48 k-points, 12-point k-mesh for the optics, 208 bands, k·p interpolation between the k-points): 2.6 min on 4 vCPUs (Intel Xeon).", "r²SCAN single point with independent-particle optics (14 atoms, 48 k-points, 1 k-point for the optics, 69 empty bands): 54 s on 4 vCPUs (Intel Xeon).", "Together these used 34 vCPU-minutes."]}}